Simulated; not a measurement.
{"step": "Ru(EtCp)(dmpd)* → Ru(cyclo[C(CHCH3)CHCHCHCH])(dmpd)* + H*", "covered_by": "H*, 8 in the cell, or 5.0 a nm²", "abbreviations": {"dmpd": "2,4-dimethylpentadienyl, C7H11", "EtCp": "ethylcyclopentadienyl, C7H9"}, "face": "Ru(0001)", "about": "Part of a network of reactions for the thermal atomic layer deposition of Ru on itself. The slab was cut from the crystal at rev-vdW-DF2's lattice (a = 2.711, c = 4.276 Å), and is 6.4 Å thick, with its lowest 50% of atoms held. In rev-vdW-DF2's tests of this slab with Cl, CO and an adatom, a finer k-mesh than the energies' moved an energy of adsorption by up to 0.01 eV (0.5%), a wider cell (where the site was the same) by 0.01 eV (0.6%), and more held layers by 0.07 eV (3.3%), where the percentages are of those energies' mean size.", "method": "Plane-wave PAW DFT in our DFT code. rev-vdW-DF2 made the structures and vibrations, from starts that learned potentials proposed, and r²SCAN+rVV10, optB88-vdW and RPBE are single points on those structures. optB88-vdW is close kin to rev-vdW-DF2, so their agreement shows little. RPBE has no dispersion, so it binds large fragments too weakly, to the slab and to each other. A star marks what is adsorbed. Energies are electronic, with no zero-point energy unless they say so. PET-MAD ran with D3 dispersion. The slab is Ru100, with its lowest 50 atoms held, in a cell of 1.59 nm² by 27.5 Å, with a dipole correction. Its k-mesh is 2×2 shifted for structures and 3×3 shifted for energies, which are extrapolated from a Gaussian smearing of 0.2 eV. Each energy had a search for lower electronic states. rev-vdW-DF2's also tested for a magnet, and the other methods have spin only where it found one. In a bond or a structure the slab's atoms are marked (s) and the layer's (l), and z is from the slab's highest atom under the layer alone. Atoms count as bonded within 1.22 times the sum of their covalent radii plus 0.1 Å, and hollows of different stacking aren't told apart. Wavenumbers are with the slab held still, so by the reduced mass the stretch of a bond to one of its atoms is too low, by up to about half where that atom is much the lighter. The layer is held still too, so the stretch of a heavy atom's bond to one of its light atoms can be several times too low. The layer's copies are spectators, and whatever the equation names is added to them. Every structure has that same count, which stay whole on the slab but are arranged anew, and its energy is taken against the layer alone, as its own search arranged it, which needn't be the lowest way. What is added can squeeze the spectators into the rest of a small cell, which can cost more than on a wide face at this coverage. Only a metal atom that is added, bare or in a complex, may bond to spectators, and not if one of its ligands is their like. Any other bond to one counts as another species, and so as another step. Whether such a layer would form, or last at a process's temperature, isn't tested here. Each reactant and product is at its lowest found, in a cell of its own with the whole layer. But Ru(EtCp)(dmpd)* was sought by landing the free molecule, so a lower form may lie behind a barrier. A path may pass through such a form, and the values still count from the given one.", "the_layer_alone_in_rev-vdW-DF2": {"copies_by_their_bonds": {"H to 3 Ru": 8}}, "search": "The learned potential PET-MAD began 18 scans and 40 guesses with the bonds half made, tried tops in 64 further arrangements of the spectators, and refined the lowest. DFT tried 3 of its lowest paths, and a lower one may exist. Moves between sites, of the spectators too, are taken to be faster than the step.", "known_errors": ["Against 15 barriers of small molecules on Ru, Rh, Ir and NiAl, derived from measurements (three are those of functionals that match molecular beams, one of them RPBE), the mean absolute error was 0.41 eV (46% of the mean size) in rev-vdW-DF2, 0.50 (55%) in r²SCAN+rVV10, 0.35 (39%) in optB88-vdW and 0.16 (18%) in RPBE. On average rev-vdW-DF2 put the 7 from the gas 0.56 eV (77%) too low, the 5 splittings on the surface 0.29 eV (31%) too low and the 3 recombinations 0.28 eV (22%) too high. In rev-vdW-DF2, 29 differences between them of over 0.2 eV (0.87 on average) were 58% off, and 86% had the right sign. So rev-vdW-DF2 missed our pass mark (0.2 eV and 25%, with differences under 50% off and 85% right in sign). RPBE met it. Trends between faces are barely tested. No measured case had a halogen, a precursor or a large ligand, or was on Mo or a silicide.", "In all 26 whole reactions that were checked against tabulated enthalpies (of metal halides, carbonyls and RuO₄), all four methods put the way from the gaseous precursor to the film too far uphill, by a mean 1.6 to 1.9 eV a molecule (47% to 57% of the mean size). Their spread doesn't show this error, and how it's shared among the steps is unknown.", "That check is of clean faces. Among spectators only two values were checked, water's binding among O on Ru and CO's barrier to burning among O on Rh (with 0.44 of a layer, against the measured 0.5), and the mean absolute error was 0.18 eV (20% of the mean size) in rev-vdW-DF2, 0.33 (37%) in r²SCAN+rVV10, 0.18 (21%) in optB88-vdW and 0.27 (30%) in RPBE. These are too few for a pass.", "A lower arrangement may exist. A fragment that is no step's reactant has seldom had such a start.", "Of 161 random states and tops on covered faces, a search twice as long from another seed found one lower by over 0.1 eV for 29 (18%), by 1.12 eV at most, and only a higher one for 25. It found one for 1 of the 2 that had none.", "In 14 random cases with no spin in the narrower cells, VASP's r²SCAN+rVV10 gave the saddles' heights over their two ends within 0.008 eV of this program's on average (1.0% of their mean size), and 0.04 eV at worst."], "outcome": "The top is a saddle that was converged on DFT's forces, with a negative curvature along its mode. DFT relaxations from its two sides gave the structures before and after it. Those could stop at 0.05 eV/Å, so either may be a shelf and no true minimum.", "top_above_the_reactants_eV": {"covered": {"rev-vdW-DF2": 0.31, "r²SCAN+rVV10": 0.26, "optB88-vdW": 0.44, "RPBE": 0.69, "range": "0.43 eV, 101% of their mean size (0.18 eV without RPBE)"}, "clean": {"rev-vdW-DF2": 0.31, "r²SCAN+rVV10": 0.33, "optB88-vdW": 0.43, "RPBE": 0.55}}, "top_above_the_free_molecule_eV": {"covered": {"rev-vdW-DF2": -1.13, "r²SCAN+rVV10": -1.53, "optB88-vdW": -1.01, "RPBE": 1.29, "range": "2.82 eV, 227% of their mean size (0.52 eV without RPBE)", "signs": "differ, but only by RPBE's"}, "clean": {"rev-vdW-DF2": -1.19, "r²SCAN+rVV10": -1.6, "optB88-vdW": -1.06, "RPBE": 1.18}}, "rise_of_the_top_from_the_clean_face_eV": {"rev-vdW-DF2": 0.06, "r²SCAN+rVV10": 0.07, "optB88-vdW": 0.05, "RPBE": 0.11, "range": "0.06 eV, of values near zero (0.02 eV without RPBE)", "signs": "agree"}, "rates": {"about": "By transition-state theory, at kT/h over the highest in free energy of the top and the two sides, with no tunnelling, diffusion or count of equivalent paths. Where two fragments meet, a constant is per site, and is to be multiplied by both coverages. The adsorbate's atoms vibrate harmonically on a rigid slab, with imaginary modes and those under 50 cm⁻¹ raised to that, which understates the entropy of what is loosely bound. They leave out the layer's own vibrations and the entropy of its arrangements. The products apart have no energy here, so no rise to them is counted.", "°C": [200, 300, 400], "forward": {"rev-vdW-DF2_zero_point_change_to_the_top_eV": -0.15, "rev-vdW-DF2_prefactor_over_the_top_at_300_°C_per_s": "4.7e+12", "log10_rate_constant_per_s": {"rev-vdW-DF2": [10.9, 11.3, 11.6], "r²SCAN+rVV10": [11.4, 11.7, 11.9], "optB88-vdW": [9.5, 10.1, 10.6], "RPBE": [6.8, 7.9, 8.7], "range": [4.6, 3.8, 3.2], "range_without_RPBE": [1.9, 1.6, 1.3]}}, "from_the_gas": {"about": "Of an ideal gas that is trapped at every collision, and then either leaves or takes this step, on 15 sites a nm². It assumes a free way to where the path begins, which may be a ready hole in the layer, so the real chance may be orders of magnitude lower.", "collisions_per_site_and_s_at_10_Pa": [4700.0, 4300.0, 4000.0], "log10_chance_per_collision_if_the_way_in_is_free": {"rev-vdW-DF2": [0.0, 0.0, 0.0], "r²SCAN+rVV10": [0.0, 0.0, 0.0], "optB88-vdW": [0.0, 0.0, 0.0], "RPBE": [-17.6, -15.3, -13.7], "range": [17.6, 15.3, 13.7], "range_without_RPBE": [0.0, 0.0, 0.0]}}}, "in_rev-vdW-DF2": {"apart": {"Ru(EtCp)(dmpd)*": "C to 1 Ru (×2); C to 2 Ru; H to 1 Ru", "H*": "H to 3 Ru"}, "along_the_path": {"before": {"eV_against_the_top_on_the_structures_mesh": -0.27, "parting_C24–H26_Å": 1.14, "bonded": "H to 1 Ru; C to 1 Ru (×4)"}, "top": {"eV_against_the_top_on_the_structures_mesh": 0.0, "parting_C24–H26_Å": 1.45, "bonded": "C to 1 Ru (×5); H to 1 Ru"}, "after": {"eV_against_the_top_on_the_structures_mesh": -0.68, "parting_C24–H26_Å": 2.44, "bonded": "C to 1 Ru (×5); H to 3 Ru"}}, "at_the_top": {"bonds_to_the_slab_Å": {"C24–Ru(s)": [2.35], "H26–Ru(s)": [1.69], "C28–Ru(s)": [2.27], "C30–Ru(s)": [2.5], "C32–Ru(s)": [2.45], "C34–Ru(s)": [2.3]}, "own_bonds_Å": {"Ru1–C2": 2.13, "Ru1–C5": 2.16, "C2–C5": 1.44, "C5–C6": 1.51, "Ru1–C10": 2.19, "C5–C10": 1.43, "Ru1–C12": 2.15, "C10–C12": 1.44, "Ru1–C13": 2.15, "C12–C13": 1.43, "C12–C16": 1.51, "C20–C24": 1.52, "Ru1–C27": 2.34, "C24–C27": 1.48, "Ru1–C28": 2.33, "C27–C28": 1.47, "Ru1–C30": 2.23, "C28–C30": 1.47, "Ru1–C32": 2.21, "C30–C32": 1.46, "Ru1–C34": 2.24, "C27–C34": 1.47, "C32–C34": 1.48}, "bader_charge_e": -0.06, "bader_charges_e": {"Ru1": 0.69, "C2": -0.11, "C5": -0.07, "C6": 0.03, "C10": -0.1, "C12": -0.07, "C13": -0.11, "C16": 0.03, "C20": 0.03, "C24": -0.07, "C27": -0.1, "C28": -0.2, "C30": -0.18, "C32": -0.2, "C34": -0.23}, "work_function_eV": {"the_layer_alone": 5.3, "with_it": 3.88}, "wavenumbers_cm-1": "861i 33 37 41 65 73 81 92 139 149 170 176 183 205 212 225 230 251 282 298 333 367 376 411 415 425 426 439 450 479 496 530 542 569 598 607 703 714 733 757 775 810 816 845 849 851 908 922 937 945 953 963 968 981 993 1001 1012 1015 1017 1032 1044 1113 1142 1176 1185 1236 1265 1273 1279 1321 1343 1351 1356 1360 1369 1372 1416 1419 1422 1431 1433 1443 1449 1467 1479 1802 2899 2931 2932 2934 2959 2989 2990 3003 3007 3015 3015 3018 3040 3087 3091 3100 3101 3104 3108", "to_the_nearest_spectators_Å": ["H26–H(l) 2.47", "H35–H(l) 2.89", "H29–H(l) 2.98"], "structure_Å": "Ru1 0.00 0.00 4.12; C2 -0.45 -1.60 5.46; H3 0.39 -1.88 6.10; H4 -0.96 -2.47 5.03; C5 -1.30 -0.49 5.77; C6 -2.80 -0.62 5.69; H7 -3.20 -1.00 6.65; H8 -3.09 -1.34 4.91; H9 -3.29 0.34 5.48; C10 -0.74 0.81 6.01; H11 -1.46 1.62 6.13; C12 0.62 1.20 5.79; C13 1.63 0.23 5.51; H14 1.77 -0.66 6.12; H15 2.57 0.63 5.11; C16 0.93 2.67 5.70; H17 1.27 3.05 6.69; H18 0.05 3.27 5.40; H19 1.74 2.86 4.99; C20 -2.44 2.72 3.06; H21 -1.72 3.41 2.59; H22 -3.43 3.21 3.01; H23 -2.16 2.61 4.12; C24 -2.47 1.37 2.38; H25 -3.15 0.68 2.91; H26 -3.56 1.42 1.42; C27 -1.17 0.69 2.22; C28 0.16 1.32 2.21; H29 0.36 2.35 2.51; C30 1.17 0.26 2.24; H31 2.23 0.42 2.44; C32 0.50 -1.03 2.23; H33 0.95 -2.01 2.42; C34 -0.96 -0.76 2.25; H35 -1.73 -1.50 2.48; Ru(s) -2.59 1.53 0.03; Ru(s) 0.13 1.56 -0.04; Ru(s) 1.48 -0.82 0.00; Ru(s) -1.24 -0.84 -0.04; H(l) -5.34 3.09 1.04; H(l) -1.24 -3.96 1.05; H(l) 2.84 3.09 1.05"}}, "notes": ["In RPBE the reactant lies above the free molecule at this structure, so barriers and rates from that state mean little there."], "doubts": ["The barrier to getting through the layer from the gas has no estimate here, and may be what limits this step."], "run_times": ["a search for a fragment's layers with the learned potential PET-MAD (138 atoms): 2,236 s on 16 vCPUs (AMD EPYC).", "anneals by molecular dynamics, and relaxations with a learned potential, and not DFT (108 atoms): 97 s on one shared H100.", "relaxations with a learned potential, and not DFT (108 atoms): 1 s on one shared H100.", "rev-vdW-DF2 relaxation of a slab in our DFT code, 5 runs (108 atoms): 61 to 102 s each on 16 vCPUs (AMD EPYC).", "rev-vdW-DF2 single point on a slab in our DFT code, with a search for lower electronic states, 4 runs (108 to 143 atoms): 52 to 1,386 s each on 16 vCPUs (AMD EPYC).", "a search for a fragment's poses with the learned potential PET-MAD (135 atoms): 786 s on 16 vCPUs (AMD EPYC).", "a search for a step's saddles with the learned potential PET-MAD, 2 runs (135 to 143 atoms): 1,491 to 1,796 s each on 16 vCPUs (AMD EPYC).", "a search for a fragment's poses among spectators with the learned potential PET-MAD (143 atoms): 403 s on 16 vCPUs (AMD EPYC).", "rev-vdW-DF2 search for a saddle and its ends in our DFT code, with the learned potential PET-MAD choosing the steps (143 atoms): 2,635 s on 16 vCPUs (AMD EPYC).", "r²SCAN+rVV10 single point on a slab in our DFT code, with a search for lower electronic states, 2 runs (108 to 143 atoms): 416 to 658 s each on 16 vCPUs (AMD EPYC).", "optB88-vdW single point on a slab in our DFT code, with a search for lower electronic states, 2 runs (108 to 143 atoms): 87 to 180 s each on 16 vCPUs (AMD EPYC).", "RPBE single point on a slab in our DFT code, with a search for lower electronic states, 2 runs (108 to 143 atoms): 66 to 135 s each on 16 vCPUs (AMD EPYC).", "rev-vdW-DF2 force constants of an adsorbate by finite differences in our DFT code, 6 runs (143 atoms): 1,581 to 2,215 s each on 16 vCPUs (AMD EPYC)."]}